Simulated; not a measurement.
{"formula": "BaAg2HfS4", "space_group": "I222", "property": "electric field gradients and quadrupole couplings", "method": {"name": "r²SCAN+rVV10", "program": "dft", "known_error": "In our tests on 74 crystals, 83 quadrupole couplings of various elements lay typically 10% from the measured ones, and within 25% four times in five, though small ones can be far off."}, "notes": ["The gradients are for atoms at rest. Vzz is the tensor's principal value of largest size. A coupling is the size of eQVzz/h, for the isotope's tabulated quadrupole moment Q (Stone, IAEA, INDC(NDS)-0833, 2021).", "Spin–orbit coupling is left out, which can move the gradients at and beside Hf. In our tests it moved some heavy elements' by next to nothing, and Bi's in Bi₂Se₃ by over half.", "The remaining notes are on the crystal's structure and ground state.", "r²SCAN+rVV10 puts Cu's and Ag's filled d levels too high, so such a compound's gap is typically 0.6 to 1.1 eV too narrow, and can close."], "caution": "Some of these results are doubtful; see the notes after them.", "values": {"sites": {"Ag": {"Vzz_1e21_V_per_m2": -14.7, "asymmetry": 0.37}, "Ba": {"Vzz_1e21_V_per_m2": -3.75, "asymmetry": 0.81, "isotope": "137Ba", "quadrupole_coupling_size_MHz": 21.4, "highest_NQR_line_MHz": 11.8}, "Hf": {"Vzz_1e21_V_per_m2": 11.6, "asymmetry": 0.29, "isotope": "177Hf", "quadrupole_coupling_size_MHz": 948, "highest_NQR_line_MHz": 201}, "S": {"Vzz_1e21_V_per_m2": 5.43, "asymmetry": 0.14, "Vzz_axis": "at 84° to its shortest bond (to Hf)", "isotope": "33S", "quadrupole_coupling_size_MHz": 9.12, "highest_NQR_line_MHz": 4.57}}}, "structure": {"cell": {"a": 6.613, "b": 7.233, "c": 8.242}, "sites": [["Ag", "4i", 0, 0, 0.3249], ["Ba", "2b", 0.5, 0, 0], ["Hf", "2d", 0, 0.5, 0], ["S", "8k", 0.1981, 0.3025, 0.8292]], "relaxed_in": "r²SCAN+rVV10", "starting_structure": "a calculated one from the Alexandria database"}, "ground_state": {"method": "r²SCAN+rVV10", "program": "dft", "energy_above_hull_meV_per_atom": 72, "magnetic_order": "none"}, "notes_on_the_results": {"notes": ["Among the atoms of S, Vzz lies along 4 different directions.", "By Löwdin's projections, S's p orbital along the axis of Vzz holds 1.57 electrons, and the two across it 1.61 each on average. These counts move charge from anions to cations, so they compare only between sites with like neighbours, and to about 0.03 electron. In our tests an imbalance of under 0.2 electron followed the gradient poorly.", "Where the asymmetry is near 1, Vzz's sign and axis say little."]}, "run_times": {"this_property": ["r²SCAN+rVV10 single point with electric field gradients (8 atoms, 192 k-points): 18 s on 4 vCPUs (AMD EPYC).", "r²SCAN+rVV10 single point (8 atoms, 192 k-points): 25 s on 4 vCPUs (AMD EPYC).", "Together these used 2.9 vCPU-minutes."]}}